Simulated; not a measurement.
{"formula": "Cs2NaPuF6", "space_group": "Fm-3m", "property": "band gap", "method": {"name": "HSE06, without phonons or spin–orbit coupling", "program": "dft", "known_error": "We have no test on such magnets, and in our tests on four magnetic dioxides of actinides HSE06 missed the measured gap by 0.3 eV on average."}, "notes": ["The least direct gap is taken within one spin.", "HSE06's band edges were sought on its k-mesh, at points where the ground state's bands lie at or near their edges, and where its own levels pointed to a narrower gap. So a place that symmetry doesn't fix is usually taken from those bands, and is only rough.", "Spin–orbit coupling, which is left out, splits a partly filled f shell, and may change this gap markedly.", "Coordinates of k are in the reciprocal axes of the conventional cell.", "The remaining notes are on the crystal's structure and ground state.", "A partly filled 5f shell has several states in r²SCAN, and a calculation can end in one that is up to 0.1 eV per atom above the lowest, with another gap and another ranking of the magnetic orders.", "r²SCAN puts the filled 5f levels of plutonium too high and the empty ones too low, so the real gap may be much wider than r²SCAN's, as it was by 1.5 to 2 eV in our tests of three dioxides.", "r²SCAN can choose the wrong magnetic order, or give one to a crystal that really has none."], "caution": "The crystal's structure or ground state is in some doubt; see the notes after the results.", "structure": {"cell": {"a": 9.182}, "sites": [["Cs", "8c", 0.25, 0.25, 0.25], ["Na", "4a", 0, 0, 0], ["Pu", "4b", 0.5, 0.5, 0.5], ["F", "24e", 0.2514, 0, 0]], "relaxed_in": "r²SCAN", "starting_structure": "a calculated one from the Alexandria database"}, "values": {"band_gap_eV": 4.08, "gap_type": "indirect, but nearly direct", "valence_top_at": "Γ", "conduction_bottom_at": "near k = (0.6, 0.6, 0)", "least_direct_gap_eV": 4.1, "least_direct_gap_at": "near k = (0.6, 0.6, 0)", "band_gap_with_spin_orbit_eV": null}, "ground_state": {"method": "r²SCAN", "program": "dft", "energy_above_hull_meV_per_atom": 6, "band_gap_eV": 1.44, "band_gap_with_spin_orbit_eV": 1.17, "magnetic_order": "ferromagnetic", "kind_of_order_is_decided_in_this_method": false}, "notes_on_the_results": {"notes": ["Both edges belong to the majority spin.", "HSE06 with spin–orbit coupling isn't set up here for magnets. The change that the coupling makes in r²SCAN would leave a gap of 3.81 eV, but what it does to this partly filled shell there needn't hold in HSE06.", "The remaining notes are on the crystal's structure and ground state.", "The ground state's moments on plutonium are the spins alone, without the orbital moments that spin–orbit coupling brings. The real moments on plutonium, and their order, may be quite different, or they may vanish.", "The magnetic order is undecided, since the lowest states are too close to rank with confidence.", "A distortion to a lower symmetry strains the crystal by up to 0.6% and shifts atoms by up to 0.02 Å, which is averaged out in the structure that is given.", "A run with spin–orbit coupling can settle in several states, so it was started both afresh and from the saved density of a run without the coupling. The start from the density gives the values with the coupling, since it ended 23 meV per Pu atom below the fresh start, which had a gap of 1.19 eV. These starts can't rule out a still lower state. Each run that read the density was on the DFT code, and its time includes a repeat of the run that saved it."]}, "run_times": {"this_property": ["HSE06 single point with band energies, 2 runs (10 atoms, 75 k-points, bands at 8 k-points, spin-polarised): 1.7 to 4.1 min each on 16 vCPUs.", "PBEsol+U single point, 2 runs (10 atoms, 16 k-points, spin-polarised): 9 to 11 s each on 4 vCPUs (Intel Xeon).", "PBEsol+U search for the lowest filling of the orbitals (10 atoms, 16 k-points, spin-polarised, light settings): 35 s on 4 vCPUs (Intel Xeon).", "Together these used 96 vCPU-minutes."]}}